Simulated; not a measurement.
{"formula": "B4C", "space_group": "Cm", "property": "a dopant's or impurity's charge states, levels and formation energy", "of": {"defect": "Sb on C's site", "site": ["C", "2a", 0.1965, 0, 0.9944]}, "series": ["Guests on C's site in B4C (Cm)", "Sb on C's site in different crystals"], "results": {"r²SCAN": {"method": {"name": "r²SCAN supercell at one k-point, searched from several starting structures in PBEsol, corrected for its size, and set against HSE06's band edges, with the energies of the states that are stable or nearly so from a larger supercell of 315 atoms", "program": "VASP 6.6.1 for the supercells and the alignment of the band edges, and our DFT code for the host's permittivities, gap in HSE06 and competing phases, with our own scripts for the search, the relaxations and the size correction", "known_error": "As it's run here, 16 levels of single donors were 0.12 eV from measured ones on average, or 39% of their mean depth. It gave no value for 4 more, which may be the harder ones. The tests of the method as it's run here weren't blind: the calculation, and our rules for which values count, were refined after results on those cases had been seen, though nothing was fitted to them. With earlier builds and no larger supercell, a blind test missed our pass mark on 20 donors, whose depths were 0.15 eV from measured ones on average (75% of the mean depth). Formation energies were checked only for 8 interstitial 3d metals in Si, and were 0.43 eV (16%) from measured ones on average, and mostly too low.", "formation_energies": "They are VASP's, all lowered by 0.14 eV, which is our DFT code's difference from it on single points at a charge of +1, each with its own elements. That is because VASP's PAW files here are lighter."}, "values": {"host_band_gap_in_HSE06_eV": 3.8, "stable_charges": [1, -1], "transition_levels": [{"charges": "+1/-1", "above_valence_band_eV": 2.94, "below_conduction_band_eV": 0.86}], "formation_energy_with_fermi_level_at_valence_band_top_eV": {"+1": 3.99, "0": 7.23, "-1": 9.87}, "formation_energy_with_fermi_level_in_mid_gap_eV": 5.89, "growth_for_these_energies": {"favours_the_defect": "most", "chemical_potentials_from_elements_at_0_K_eV": {"Sb": 0.0, "C": -0.55}, "in_equilibrium_with": ["elemental Sb", "solid B₁₃C₂ from the Materials Project"]}, "capture_of_a_carrier": {"charge_before": -1, "captures": "hole", "zero_phonon_line_eV": 2.64, "relaxation_energy_eV": 0.46, "mean_phonon_energy_meV": 84, "huang_rhys_factor": 5.5, "classical_barrier_to_nonradiative_capture_eV": 2.56, "emission_peak_if_radiative_eV": 2.18}}, "bader_charges": {"method": "Bader's partition of r²SCAN's density in our DFT code, on VASP's structures and spins, in units of e. They are usually much smaller than formal charges.", "by_the_cell's_charge": {"+1": {"guest": 0.4, "atom_that_it_replaces": -2.07, "nearest_neighbours": [{"element": "B", "count": 6, "mean_charge": 0.0, "in_the_perfect_crystal": 0.59}]}, "−1": {"guest": 0.61, "atom_that_it_replaces": -2.07, "nearest_neighbours": [{"element": "B", "count": 6, "mean_charge": -0.04, "in_the_perfect_crystal": 0.59}]}}}, "second_code": {"method": "Our DFT code repeated the stable states in r²SCAN as single points on VASP's structures and spins, with its own PAW files and its own energies of the elements. It then searched each for a lower electronic state, with the spin free and the atoms held. The structures, the band edges, any change in a larger supercell and any hydrogen-like estimate are taken from the first calculation, so those aren't checked.", "levels_above_valence_band": {"(+1/−1)": {"VASP_eV": 2.94, "dft_eV": 2.92, "difference_as_percent_of_the_gap": -0.4}}, "formation_energy_from_the_elements_in_mid_gap": {"VASP_eV": 6.58, "dft_eV": 6.43, "difference_as_percent": -2.1}, "search_by_charge": {"+1": "It found no state more than 0.05 eV lower.", "−1": "It found no state more than 0.05 eV lower."}}, "g0w0": {"method": "Our DFT code ran G₀W₀ from r²SCAN, without spin–orbit coupling, on the host's own cell, with a k-mesh of 4×4×4, and on the defect's closed shells, with the supercell's 120 sites and one k-point. A closed shell's quasiparticle gives the level with the atoms held, and our own code corrects that for the cell's size, taking its charge as a point. VASP's energy of the relaxation that follows is added where an electron leaves, and subtracted where one arrives. A level that takes several electrons at once is the mean of its steps. These levels weren't converged in the cell's size or checked against measurements, and a d or f level can depend strongly on the functional from which G₀W₀ starts.", "host's_gap_eV": 4.06, "levels": {"(+1/−1)": {"r²SCAN's_level_as_percent_of_HSE06's_gap": 77, "G₀W₀'s_level_above_its_valence_band_eV": 2.99, "as_percent_of_its_gap": 74, "steps": [{"from_charge": 1, "to_charge": 0, "G₀W₀'s_level_with_the_atoms_held_eV": 3.58, "r²SCAN's_relaxation_energy_eV": 0.35, "doubt": "Relaxed from its copy nearest the initial structure, the final state lies 0.05 eV higher in this supercell, so the relaxation energy is unsure by at least that difference.", "change_in_a_larger_supercell_eV": 0.08}, {"from_charge": -1, "to_charge": 0, "G₀W₀'s_level_with_the_atoms_held_eV": 2.08, "r²SCAN's_relaxation_energy_eV": 0.46, "change_in_a_larger_supercell_eV": 0.11}]}}}}, "HSE06": {"method": {"name": "HSE06 supercell at one k-point, with the atoms relaxed from where r²SCAN left them after a search in PBEsol, and corrected for its size, with r²SCAN's changes of energy in a larger supercell of 315 atoms", "program": "Our DFT code, after the semilocal runs in VASP 6.6.1, with our own scripts for the search, the relaxations and the size correction", "known_error": "As it's run here, 19 levels of single donors were 0.10 eV from measured ones on average, or 32% of their mean depth. It gave no value for 1 more, which may be the harder ones. The tests of the method as it's run here weren't blind: the calculation, and our rules for which values count, were refined after results on those cases had been seen, though nothing was fitted to them. With an earlier build of VASP, no larger supercell and the atoms held, a blind test missed our pass mark on 20 donors, whose depths were 0.13 eV from measured ones on average (59% of the mean depth)."}, "values": {"host_band_gap_eV": 3.81, "stable_charges": [1, -1], "transition_levels": [{"charges": "+1/-1", "above_valence_band_eV": 2.9, "below_conduction_band_eV": 0.91}]}, "second_code": {"method": "For a random sample, VASP repeated this study in HSE06 with its own PAW files, from the same structures of r²SCAN's, which it relaxed. It shares the host's gap, the step from the supercell's k-point to the valence-band top, the permittivity and r²SCAN's changes in a larger supercell. It tried only the spins that r²SCAN had, and made no search for a lower state.", "levels_above_valence_band": {"(+1/−1)": {"dft_eV": 2.9, "VASP_eV": 2.9, "difference_as_percent_of_the_gap": 0.1}}, "formation_energy_from_the_elements_in_mid_gap": {"dft_eV": 6.28, "VASP_eV": 6.21, "difference_as_percent": -1.0}}}, "DD-RSH-CAM": {"method": {"name": "DD-RSH-CAM supercell at one k-point, with the atoms relaxed from where r²SCAN left them after a search in PBEsol, and corrected for its size, with r²SCAN's changes of energy in a larger supercell of 315 atoms", "program": "Our DFT code, after the semilocal runs in VASP 6.6.1, with our own scripts for the search, the relaxations and the size correction", "known_error": "As it's run here, 20 levels of single donors were 0.15 eV from measured ones on average, or 50% of their mean depth, and mostly too deep. The tests of the method as it's run here weren't blind: the calculation, and our rules for which values count, were refined after results on those cases had been seen, though nothing was fitted to them. With an earlier build of VASP, no larger supercell and the atoms held, a blind test missed our pass mark on 17 donors, whose depths were 0.19 eV from measured ones on average (79% of the mean depth)."}, "values": {"host_band_gap_eV": 4.02, "stable_charges": [1, -1], "transition_levels": [{"charges": "+1/-1", "above_valence_band_eV": 2.99, "below_conduction_band_eV": 1.03}]}, "second_code": {"method": "For a random sample, VASP repeated this study in DD-RSH-CAM with its own PAW files, from the same structures of r²SCAN's, which it relaxed. It shares the host's gap, the step from the supercell's k-point to the valence-band top, the permittivity and r²SCAN's changes in a larger supercell. It tried only the spins that r²SCAN had, and made no search for a lower state.", "levels_above_valence_band": {"(+1/−1)": {"dft_eV": 2.99, "VASP_eV": 3.01, "difference_as_percent_of_the_gap": 0.5}}}}}, "formation_energy_from_the_elements_in_mid_gap": {"about": "The guest comes from its element at 0 K, and any atom that it replaces returns to its own, so no compound limits their chemical potentials. The Fermi level is in the middle of HSE06's gap, and each method has its own lowest charge there. The elements have r²SCAN's structures and magnetic orders in each method, but for weak moments and moves worth under 0.05 eV, and any change that r²SCAN found in a larger supercell is added in each. Unless it's noted otherwise, the r²SCAN and rev-vdW-DF2 values are VASP's, shifted by our DFT code's difference from it on single points in r²SCAN. The HSE06 value comes from the same code and supercells as its levels, with no dispersion forces. The rev-vdW-DF2 value comes from single points in VASP on r²SCAN's structures and spins, at each charge within 0.5 eV of the lowest in r²SCAN. HSE06's and rev-vdW-DF2's formation energies haven't been checked against measurements.", "r²SCAN": {"program": "VASP, shifted towards our DFT code", "charge": 1, "energy_eV": 6.43}, "HSE06": {"program": "our DFT code", "charge": 1, "energy_eV": 6.28, "by_charge_with_fermi_level_at_valence_band_top_eV": {"+1": 4.37, "−1": 10.17}}, "rev-vdW-DF2": {"program": "VASP, shifted towards our DFT code", "charge": 1, "energy_eV": 6.45}, "agreement": {"on_the_sign": "they agree", "spread_eV": 0.17, "spread_as_percent_of_the_mean_size": 3}}, "explaining_quantities": {"about": "These are for the first supercell, and the charges that came out stable, except those whose energy is only an estimate. Each functional relaxes from the last one's structure, and stops once it's predicted to gain under 8 meV more (16 in r²SCAN, after its first step), so distances may be a few hundredths of an Å off its own minimum, or still the last one's. One k-point can split bonds that should be equal, by as much as 6% for a soft centre in a narrow gap, and so a splitting of that size doesn't show a real distortion. A guest's move off its site may be false too. Orbitals are Kohn–Sham ones at the supercell's one k-point, which misses the band edges, and count from that functional's own valence-band top with no correction for the cell's charge, so they aren't transition levels. The nearest atoms needn't all be bonded.", "host_band_edges_on_r²SCAN's_structure_with_the_mean_potentials_aligned": {"r²SCAN": {"valence_band_top_eV": 0.0, "conduction_band_bottom_eV": 3.24}, "HSE06": {"valence_band_top_eV": -0.43, "conduction_band_bottom_eV": 3.37}}, "host_static_permittivity_in_r²SCAN_principal_values": [7.3, 8.0, 8.2], "r²SCAN": {"moments_and_shares": "within VASP's atomic spheres", "nearest_atoms_of_the_replaced_atom_Å": {"B": [1.66, 1.73, 1.76, 1.76, 1.76, 1.77]}, "by_charge": {"+1": {"nearest_atoms_Å": {"B": [1.93, 2.12, 2.12, 2.17, 2.17, 2.18]}, "guest_off_its_site_Å": 0.3, "largest_move_of_a_host_atom_Å": 0.53, "the_cell's_moment_μB": 0, "highest_filled_orbital": {"eV": -0.29, "percent_on_the_guest": 6}, "lowest_empty_orbital": {"eV": 3.26, "percent_on_the_guest": 5}}, "-1": {"nearest_atoms_Å": {"B": [1.97, 2.11, 2.15, 2.17, 2.24, 2.27]}, "guest_off_its_site_Å": 0.39, "largest_move_of_a_host_atom_Å": 0.79, "the_cell's_moment_μB": 0, "highest_filled_orbital": {"eV": 1.53, "percent_on_the_guest": 3}, "lowest_empty_orbital": {"eV": 3.3, "percent_on_the_guest": 4}}}}, "HSE06": {"moments_and_shares": "Hirshfeld's and Voronoi's, in our DFT code", "nearest_atoms_of_the_replaced_atom_Å": {"B": [1.66, 1.73, 1.76, 1.76, 1.76, 1.76]}, "by_charge": {"+1": {"nearest_atoms_Å": {"B": [1.93, 2.11, 2.11, 2.16, 2.16, 2.16]}, "guest_off_its_site_Å": 0.3, "largest_move_of_a_host_atom_Å": 0.53, "the_cell's_moment_μB": 0, "highest_filled_orbital": {"eV": -0.37, "percent_on_the_guest": 4}, "lowest_empty_orbital": {"eV": 3.85, "percent_on_the_guest": 3}}, "-1": {"nearest_atoms_Å": {"B": [1.98, 2.1, 2.14, 2.16, 2.23, 2.26]}, "guest_off_its_site_Å": 0.39, "largest_move_of_a_host_atom_Å": 0.79, "the_cell's_moment_μB": 0, "highest_filled_orbital": {"eV": 1.62, "percent_on_the_guest": 3}, "lowest_empty_orbital": {"eV": 3.9, "percent_on_the_guest": 2}}}}, "DD-RSH-CAM": {"moments_and_shares": "Hirshfeld's and Voronoi's, in our DFT code", "nearest_atoms_of_the_replaced_atom_Å": {"B": [1.66, 1.73, 1.76, 1.76, 1.76, 1.76]}, "by_charge": {"+1": {"nearest_atoms_Å": {"B": [1.94, 2.11, 2.11, 2.16, 2.17, 2.17]}, "guest_off_its_site_Å": 0.3, "largest_move_of_a_host_atom_Å": 0.54, "the_cell's_moment_μB": 0, "highest_filled_orbital": {"eV": -0.38, "percent_on_the_guest": 5}, "lowest_empty_orbital": {"eV": 4.05, "percent_on_the_guest": 4}}, "-1": {"nearest_atoms_Å": {"B": [1.99, 2.11, 2.15, 2.16, 2.23, 2.26]}, "guest_off_its_site_Å": 0.39, "largest_move_of_a_host_atom_Å": 0.8, "the_cell's_moment_μB": 0, "highest_filled_orbital": {"eV": 1.58, "percent_on_the_guest": 2}, "lowest_empty_orbital": {"eV": 4.1, "percent_on_the_guest": 3}}}}}, "structure": {"host": {"relaxed_in": "r²SCAN", "relaxed_by": "our DFT code", "cell": {"a": 8.752, "b": 5.594, "c": 5.045, "beta": 118.81}, "sites": [["B", "2a", 0, 0, 0], ["B", "2a", 0.1853, 0, 0.6569], ["B", "2a", 0.3835, 0, 0.6313], ["B", "2a", 0.694, 0, 0.8085], ["B", "4b", 0.0249, 0.1624, 0.324], ["B", "4b", 0.1327, 0.2567, 0.1186], ["B", "4b", 0.251, 0.2543, 0.5142], ["B", "4b", 0.3567, 0.1609, 0.3041], ["C", "2a", 0.1965, 0, 0.9944], ["C", "2a", 0.5729, 0, 0.9234], ["C", "2a", 0.8176, 0, 0.701]], "starting_structure": "a calculated one from the Alexandria database"}, "defect_in_r²SCAN": {"supercell_vectors_Å": [[-4.862, 0.0, 8.841], [-8.752, -5.594, 0.0], [8.752, -5.594, 0.0]], "the_16_nearest_atoms_from_the_guest_by_charge_Å": {"+1": [["B", 0.7, 0.0, -1.79], ["B", 0.42, 1.03, 1.8], ["B", 0.42, -1.03, 1.8], ["B", -1.25, -1.57, 0.83], ["B", -1.25, 1.57, 0.83], ["B", -2.16, 0.0, 0.27], ["B", 2.39, 0.0, -1.59], ["B", 0.16, -2.84, -0.66], ["B", 0.16, 2.84, -0.66], ["B", 1.5, 1.46, -2.1], ["B", 1.51, -1.46, -2.1], ["B", -0.17, 0.0, 3.08], ["C", -1.17, -2.85, -0.11], ["C", -1.17, 2.85, -0.11], ["B", -0.06, -0.94, -2.96], ["B", -0.06, 0.94, -2.96]], "-1": [["B", 0.59, -0.24, -1.87], ["B", -1.48, 1.37, 0.61], ["B", 0.37, -1.29, 1.68], ["B", 0.82, 0.45, 1.95], ["B", -1.29, -1.72, 0.63], ["B", -2.26, -0.21, 0.08], ["B", 0.04, 2.57, -0.79], ["B", -1.0, 1.2, 2.26], ["B", 2.3, -0.23, -1.74], ["B", 1.41, 1.22, -2.25], ["B", 1.86, 1.68, 1.55], ["C", -1.31, 2.67, -0.3], ["B", -0.34, -0.27, 3.0], ["B", 0.08, -2.99, -0.81], ["B", -1.15, -1.68, 2.36], ["B", 1.42, -1.68, -2.24]]}}}, "notes": {"on all the methods": ["Charges from +1 to −1 were calculated, in a supercell of 120 atoms whose images lie 10.1 Å apart. There, at one mean-value k-point, away from Γ, VASP relaxed 117 defect structures with PBEsol, and then, with r²SCAN, the best at each charge that the defect held. A relaxation stops, often at its first step in the second functional, once it is predicted to gain under 4 meV more in the first or 8 meV in the second (16 after its first step), and that gain is counted. One that runs out of steps may have up to 50 meV left. The size correction (after Kumagai and Oba) uses a static permittivity of 7.3 to 8.2 by axis. Of the structures in PBEsol, 28 began from random distortions on the reported site, at charges of +1, 0 and −1. Where PBEsol left other forms near the best there, the lowest few were relaxed in r²SCAN too. That stage found no clearly lower state that is counted. Each of three sites of C had its own search through the charges. The numbers here are for the site C1, on which the defect costs least in r²SCAN, to within 0.05 eV, at a charge of −1.", "The levels on the other sites are only for information, and are from r²SCAN's energies in the first supercell, counted from HSE06's valence-band top. On C2 it costs 2.19 eV more in mid-gap, and has (+3/+1) at 0.69 eV; (+1/0) at 2.79 eV; (0/−1) at 3.54 eV. On C3 it costs 2.65 eV more in mid-gap, and has (+3/+2) at 0.95 eV; (+2/+1) at 1.24 eV; (+1/0) at 2.69 eV; (0/−1) at 3.29 eV.", "Only the nearest neighbours are listed, so longer bonds may be left out.", "An element's sites are numbered in the order in which the structure lists them.", "Every value leaves out spin–orbit coupling, which in r²SCAN hardly changes the host's gap.", "The host was relaxed with its symmetry kept. On a coarser k-mesh that both codes took, VASP's gap with the supercell's PAW files differs from our DFT code's in HSE06 by −0.003 eV (−0.1%), and in DD-RSH-CAM by −0.001 eV (+0.0%).", "DD-RSH-CAM's share of exact exchange comes from the electronic permittivity in r²SCAN, and wasn't made self-consistent. Fitted to the screening in the random-phase approximation on r²SCAN's bands, its inverse range is 1.51 Å⁻¹.", "The search can still miss a lower structure. In 91 settled defects of a random sample, twelve further random starting structures at each charge that they held lowered the least energy at some Fermi level by over 0.1 eV in 11, in r²SCAN's first supercell. The median of those falls was 0.4 eV (17% of the gap), and the largest 1.9 eV. Counting unstable charges too, 27 of 424 states fell by over 0.1 eV. This record's values include no such further random structures.", "To scale any error here, 0.1 eV is 2.6% of this crystal's gap in HSE06. The tests and other runs of ours that the methods' notes cite mostly used earlier builds of the programs."], "on r²SCAN": ["Aligned by the mean electrostatic potential, HSE06's valence-band top lies 0.43 eV below r²SCAN's, and its conduction-band bottom 0.13 eV above r²SCAN's, whose gap is 3.24 eV with the supercell's settings. Unless it is said below, a deep level stays put while those edges move, so its depth changes by that edge's shift.", "With r²SCAN, VASP also relaxed the states that are stable or nearly so in a larger supercell, of 315 atoms whose images lie 13.3 Å apart, and corrected them likewise. That changed their energies by −0.27 eV at +1, −0.19 eV at 0 and −0.08 eV at −1. The results include those changes, while the structures and the relaxation that follows a capture are the first cell's. Any other charge takes the change of the nearest one that was repeated. Counting from the valence-band top, the first cell alone gave (+1/−1) at 2.84 eV. A still larger cell might move the formation energy by up to as much again, either way.", "The level (+1/−1) takes more than one electron at once (negative U), and there the charge 0 lies 0.30 eV higher.", "At a charge of +1, it has 6 B at 1.93 to 2.18 Å, where C had 6 B at 1.66 to 1.76 Å, and lies 0.3 Å off the site. At a charge of −1, it has 6 B at 1.97 to 2.27 Å, where C had 6 B at 1.66 to 1.76 Å, and lies 0.4 Å off the site, and one B atom has moved 0.8 Å away from the defect's site.", "At a charge of −1 the defect can capture a hole from the valence-band top, which frees 2.64 eV. The atoms then move, by 1.4 amu^½ Å in mass-weighted distance, and give 0.46 eV to phonons, so the emission peaks at 2.18 eV. Of that relaxation, 0.04 eV is the correction for the cell's size, mostly for the ions' polarisation beyond it. The motion and its forces are only those within the cell. By the forces that set off that motion, the phonons' mean energy is 84 meV, and so the Huang–Rhys factor is 5.5. That makes the band 0.46 eV wide at half its height in the cold, and 0.48 eV at 300 K. The two states' parabolas cross 2.6 eV up, which is the classical barrier to capture without light. Any error in HSE06's gap passes into these energies. This capture is at the level (0/−1), 2.64 eV above the valence-band top and 1.16 eV below the conduction-band bottom. That isn't among the levels above, since the state at a charge of 0 misses being stable by 0.30 eV where it comes nearest. In that state, with one unpaired electron and 52% of the atoms' spin on three B, it has 6 B at 1.95 to 2.22 Å, where C had 6 B at 1.66 to 1.76 Å, and lies 0.3 Å off the site. Stiff modes rule the phonons' mean energy, so the Huang–Rhys factor is a lower bound. In our tests of an earlier version of this method in GaN, emission peaks were 0.15 to 0.9 eV too low, or 4 to 26% of its gap.", "The supercell's shape and volume were held, and the strain around this Sb reaches its images, so the formation energies may be too high or too low.", "HSE06 often makes so wide a gap too narrow, by a few tenths of an eV or, in the widest, by over 2 eV, so levels may lie further from one edge or both than is given, and one just inside the true gap may be missed. The edges' error also passes into the formation energies of charged states, and of those with a shallow or localised carrier.", "The chemical potentials rest on energies at 0 K in r²SCAN, by our DFT code, of the elements, the host and any competing phases, each relaxed within its symmetry and searched for lower magnetic states in small cells. Those phases were picked from lists of known and predicted crystals by earlier calculations and learned potentials' estimates, so one may have been missed. Unmeasured cells that seem to be only the host with a little of the guest weren't counted."], "on HSE06": ["Our DFT code then relaxed the perfect cell and three of the defect's structures in HSE06, on the same lattice. The perfect cell's atoms hardly moved. The valence-band top and the gap of 3.81 eV are HSE06's by our DFT code for the crystal's own cell, whose atoms were relaxed likewise, but on a k-mesh and with its symmetry kept. That widened the gap by 0.01 eV.", "At each structure's end our DFT code searched for a lower electronic state, with the net spin free. The atoms were held in that search, so it can miss a state that is lower only once they have moved. For the states that count it found none more than 0.03 eV lower.", "With r²SCAN, VASP also relaxed the states that are stable or nearly so in a larger supercell, of 315 atoms whose images lie 13.3 Å apart, and corrected them likewise. That changed their energies by −0.27 eV at +1, −0.19 eV at 0 and −0.08 eV at −1. HSE06 wasn't run in that cell, and its energies at those charges are given the same changes. Any other charge takes the change of the nearest one that was repeated.", "As the Fermi level rises through the gap, the defect's charge goes from +1 to −1. (+1/−1) lies 2.90 eV above the valence-band top and 0.91 eV below the conduction-band bottom. It takes more than one electron at once (negative U), and there the charge 0 lies 0.36 eV higher.", "Counting from the valence-band top, the study from r²SCAN's energies, in HSE06's gap of 3.80 eV on r²SCAN's structure, has (+1/−1) at 2.94 eV.", "At a charge of +1, it has 6 B at 1.93 to 2.16 Å, where C had 6 B at 1.66 to 1.76 Å, and lies 0.3 Å off the site. At a charge of −1, it has 6 B at 1.98 to 2.26 Å, where C had 6 B at 1.66 to 1.76 Å, and lies 0.4 Å off the site, and one B atom has moved 0.8 Å away from the defect's site.", "The defect's own relaxation in HSE06 gained 0.01 eV at +1, 0.01 eV at 0 and 0.01 eV at −1.", "The following capture's numbers are only for information, and aren't settled, since one of its two states isn't counted as stable. At a charge of −1 the defect can capture a hole from the valence-band top, which frees 2.54 eV. The atoms then move, by 1.5 amu^½ Å in mass-weighted distance, and give 0.48 eV to phonons, so the emission peaks at 2.06 eV. Of that relaxation, 0.04 eV is the correction for the cell's size, mostly for the ions' polarisation beyond it. The motion and its forces are only those within the cell. By the forces that set off that motion, the phonons' mean energy is 85 meV, and so the Huang–Rhys factor is 5.6. That makes the band 0.47 eV wide at half its height in the cold, and 0.49 eV at 300 K. The two states' parabolas cross 2.2 eV up, which is the classical barrier to capture without light. Any error in HSE06's gap passes into these energies. This capture is at the level (0/−1), 2.54 eV above the valence-band top and 1.27 eV below the conduction-band bottom. That isn't among the levels above, since the state at a charge of 0 misses being stable by 0.36 eV where it comes nearest. In that state, with one unpaired electron and 37% of the atoms' spin on three B, it has 6 B at 1.96 to 2.21 Å, where C had 6 B at 1.66 to 1.76 Å, and lies 0.3 Å off the site.", "HSE06 often makes so wide a gap too narrow, by a few tenths of an eV or, in the widest, by over 2 eV, so levels may lie further from one edge or both than is given, and one just inside the true gap may be missed."], "on DD-RSH-CAM": ["Our DFT code then relaxed the perfect cell and three of the defect's structures in DD-RSH-CAM, on the same lattice. The perfect cell's atoms hardly moved. The valence-band top and the gap of 4.02 eV are DD-RSH-CAM's by our DFT code for the crystal's own cell, whose atoms were relaxed likewise, but on a k-mesh and with its symmetry kept. That narrowed the gap by 0.01 eV. DD-RSH-CAM's share of exact exchange falls from 100% at short range to 15% at long range, which is the inverse of the crystal's electronic permittivity, and is half way between at 0.3 Å.", "At each structure's end our DFT code searched for a lower electronic state, with the net spin free. The atoms were held in that search, so it can miss a state that is lower only once they have moved. For the states that count it found none more than 0.03 eV lower.", "With r²SCAN, VASP also relaxed the states that are stable or nearly so in a larger supercell, of 315 atoms whose images lie 13.3 Å apart, and corrected them likewise. That changed their energies by −0.27 eV at +1, −0.19 eV at 0 and −0.08 eV at −1. DD-RSH-CAM wasn't run in that cell, and its energies at those charges are given the same changes. Any other charge takes the change of the nearest one that was repeated.", "As the Fermi level rises through the gap, the defect's charge goes from +1 to −1. (+1/−1) lies 2.99 eV above the valence-band top and 1.03 eV below the conduction-band bottom. It takes more than one electron at once (negative U), and there the charge 0 lies 0.35 eV higher.", "Counting from the valence-band top, the study from r²SCAN's energies, in HSE06's gap of 3.8 eV, has (+1/−1) at 2.94 eV. That puts (+1/−1) 0.86 eV below HSE06's conduction-band bottom.", "At a charge of +1, it has 6 B at 1.94 to 2.17 Å, where C had 6 B at 1.66 to 1.76 Å, and lies 0.3 Å off the site. At a charge of −1, it has 6 B at 1.99 to 2.26 Å, where C had 6 B at 1.66 to 1.76 Å, and lies 0.4 Å off the site, and one B atom has moved 0.8 Å away from the defect's site.", "The defect's own relaxation in DD-RSH-CAM gained 0.01 eV at +1, 0.01 eV at 0 and 0.01 eV at −1.", "The following capture's numbers are only for information, and aren't settled, since one of its two states isn't counted as stable. At a charge of −1 the defect can capture a hole from the valence-band top, which frees 2.63 eV. The atoms then move, by 1.5 amu^½ Å in mass-weighted distance, and give 0.48 eV to phonons, so the emission peaks at 2.16 eV. Of that relaxation, 0.04 eV is the correction for the cell's size, mostly for the ions' polarisation beyond it. The motion and its forces are only those within the cell. By the forces that set off that motion, the phonons' mean energy is 84 meV, and so the Huang–Rhys factor is 5.7. That makes the band 0.47 eV wide at half its height in the cold, and 0.49 eV at 300 K. The two states' parabolas cross 2.4 eV up, which is the classical barrier to capture without light. Any error in DD-RSH-CAM's gap passes into these energies. This capture is at the level (0/−1), 2.63 eV above the valence-band top and 1.38 eV below the conduction-band bottom. That isn't among the levels above, since the state at a charge of 0 misses being stable by 0.35 eV where it comes nearest. In that state, with one unpaired electron and 37% of the atoms' spin on three B, it has 6 B at 1.97 to 2.21 Å, where C had 6 B at 1.66 to 1.76 Å, and lies 0.3 Å off the site."]}, "run_times": ["HSE06 single point, with a search for lower states, in our DFT code, 2 runs (120 atoms): 161 to 377 s each on 8 vCPUs (AMD EPYC, Intel Xeon).", "HSE06 relaxation, with a search for lower states, in our DFT code, 4 runs (120 atoms): 82 to 556 s each on 8 vCPUs (AMD EPYC).", "HSE06 band edges of the host in our DFT code (15 atoms): 17 s on 16 vCPUs (AMD EPYC).", "HSE06 relaxation of the host's own cell in our DFT code (15 atoms): 28 s on 8 vCPUs (AMD EPYC).", "HSE06 band edges of the host in our DFT code (15 atoms): 174 s on 8 vCPUs (Intel Xeon).", "DD-RSH-CAM single point, with a search for lower states, in our DFT code, 2 runs (120 atoms): 174 to 192 s each on 8 vCPUs (AMD EPYC).", "DD-RSH-CAM relaxation, with a search for lower states, in our DFT code, 4 runs (120 atoms): 95 to 759 s each on 8 vCPUs (AMD EPYC).", "DD-RSH-CAM band edges of the host in our DFT code (15 atoms): 22 s on 16 vCPUs (AMD EPYC).", "DD-RSH-CAM relaxation of the host's own cell in our DFT code (15 atoms): 44 s on 8 vCPUs (AMD EPYC).", "DD-RSH-CAM band edges of the host in our DFT code (15 atoms): 63 s on 8 vCPUs (AMD EPYC).", "HSE06 single point of a reference in our DFT code, 2 runs (2 to 4 atoms): 16 to 23 s each on 8 vCPUs (AMD EPYC).", "r²SCAN single point, with a search for lower states, in our DFT code, 3 runs (120 atoms): 39 to 120 s each on 8 vCPUs (AMD EPYC, Intel Xeon).", "r²SCAN single point of a reference in our DFT code, 2 runs (2 to 4 atoms): 4 to 5 s each on 8 vCPUs (AMD EPYC).", "G₀W₀ of the host in our DFT code (15 atoms): 17 s on 16 vCPUs (AMD EPYC).", "G₀W₀ of a doped supercell in our DFT code, 2 runs (120 atoms): 33 s each on 16 vCPUs (AMD EPYC)."]}